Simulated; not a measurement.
{"formula": "BaMgAlSn2", "space_group": "I-4m2", "property": "Bader charges", "method": {"name": "r²SCAN, with Bader's analysis of the density", "program": "our DFT code", "known_error": "In our tests on over 100 crystals, our DFT code's and VASP's mean charges of an element differed by 0.01 e in the median, and by about 0.3 e at most, in perchlorates, where our DFT code's match a calculation with all the electrons."}, "notes": ["A Bader charge is not an oxidation state: in a salt it's usually smaller, and in an alloy it also counts how the atoms share the space.", "Our own script averages the atoms' charges, and gives any maximum of the density on a bond between two like atoms of a non-metal or metalloid to those atoms.", "Electrons between the atoms, as in an electride, count as an atom's unless the density has a maximum there.", "The values leave out spin–orbit coupling."], "structure": {"cell": {"a": 4.696, "c": 12.9}, "sites": [["Ba", "2a", 0, 0, 0], ["Mg", "2c", 0, 0.5, 0.25], ["Al", "2d", 0, 0.5, 0.75], ["Sn", "4e", 0, 0, 0.3783]], "relaxed_in": "r²SCAN", "starting_structure": "a calculated one from the Alexandria database"}, "values": {"mean_charges_e": {"Ba": 1.25, "Mg": 1.5, "Al": 0.52, "Sn": -1.64}, "mean_basin_volumes_Å3": {"Ba": 29.2, "Mg": 7.6, "Al": 20.5, "Sn": 42.4}}, "ground_state": {"method": "r²SCAN", "program": "our DFT code", "energy_above_hull_meV_per_atom": 51, "magnetic_order": "none"}, "run_times": {"this_property": ["Our DFT code, r²SCAN single point with Bader charges (5 atoms, 800 k-points): 15 s on 4 vCPUs (AMD EPYC)."]}}